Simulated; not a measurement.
{"formula": "Ba2Pd4Zn3Ga", "space_group": "P-4m2", "property": "Bader charges", "method": {"name": "r²SCAN, with Bader's analysis of the density", "program": "our DFT code", "known_error": "In our tests on over 100 crystals, our DFT code's and VASP's mean charges of an element differed by 0.01 e in the median, and by about 0.3 e at most, in perchlorates, where our DFT code's match a calculation with all the electrons."}, "notes": ["Sites are numbered by element in the order of the structure's list, and are given only where an element's atoms differ by 0.05 e or more.", "A Bader charge is not an oxidation state: in a salt it's usually smaller, and in an alloy it also counts how the atoms share the space.", "Our own script averages the atoms' charges, and gives any maximum of the density on a bond between two like atoms of a non-metal or metalloid to those atoms.", "Electrons between the atoms, as in an electride, count as an atom's unless the density has a maximum there."], "structure": {"cell": {"a": 4.499, "c": 10.393}, "sites": [["Ba", "2g", 0, 0.5, 0.2425], ["Pd", "1a", 0, 0, 0], ["Pd", "1b", 0.5, 0.5, 0], ["Pd", "2g", 0, 0.5, 0.6196], ["Zn", "1c", 0.5, 0.5, 0.5], ["Zn", "2g", 0, 0.5, 0.8769], ["Ga", "1d", 0, 0, 0.5]], "relaxed_in": "r²SCAN", "starting_structure": "a calculated one from the Alexandria database"}, "values": {"mean_charges_e": {"Ba": 1.27, "Pd": -0.8, "Zn": 0.15, "Ga": 0.22}, "charges_of_unlike_sites_e": {"Pd1": -0.63, "Pd2": -0.65, "Pd3": -0.95, "Zn1": 0.21, "Zn2": 0.11}, "mean_basin_volumes_Å3": {"Ba": 25.1, "Pd": 23.4, "Zn": 16.3, "Ga": 17.6}}, "ground_state": {"method": "r²SCAN", "program": "our DFT code", "energy_above_hull_meV_per_atom": 49, "magnetic_order": "none"}, "run_times": {"this_property": ["Our DFT code, r²SCAN single point with Bader charges (10 atoms, 432 k-points): 52 s on 4 vCPUs (AMD EPYC)."]}}